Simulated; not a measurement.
{"formula": "Sc3Ir2Ag", "space_group": "P4/mmm", "property": "Mössbauer parameters", "of": {"nucleus": "193Ir"}, "method": {"name": "r²SCAN", "program": "dft", "known_error": "These runs use's own PAW data, which differ from the ground state's."}, "notes": ["Spin–orbit coupling is left out, which can move the gradients at and beside Ir. In our tests it moved some heavy elements' by next to nothing, and Bi's in Bi₂Se₃ by over half."], "structure": {"cell": {"a": 3.172, "c": 10.565}, "sites": [["Sc", "1a", 0, 0, 0], ["Sc", "2g", 0, 0, 0.3119], ["Ir", "2h", 0.5, 0.5, 0.1597], ["Ag", "1d", 0.5, 0.5, 0.5]], "relaxed_in": "r²SCAN", "starting_structure": "a guess, made by putting other elements into another crystal's structure, and relaxing or resizing it with learned potentials"}, "values": {"sites": {"Ir": {"isomer_shift_mm_per_s": 1.33, "quadrupole_splitting_mm_per_s": 0.22, "Vzz_1e21_V_per_m2": 1.44, "asymmetry": 0, "Vzz_axis": "along c"}}}, "ground_state": {"method": "r²SCAN", "program": "dft", "energy_above_hull_meV_per_atom": 0, "magnetic_order": "none"}, "notes_on_the_results": {"notes": ["The parameters are for atoms at rest. Velocities are for the γ ray of 73 keV. The splitting has the sign of eQVzz, for the ground level's tabulated quadrupole moment Q of +751 mb (Stone, IAEA, INDC(NDS)-0833, 2021).", "At Ir, a coarser mesh of k-points changes the quadrupole splitting by 0.03 mm/s.", "By Löwdin's projections in the DFT code, Ir's d orbitals hold 8.11 electrons, and dxy + dx²−y² − (dxz + dyz)/2 − dz² is −0.07, with z along the axis of Vzz. These counts move charge from anions to cations, so they compare only between sites with like neighbours, and to about 0.03 electron. A positive imbalance makes Vzz more positive, but uneven p orbitals, which aren't counted, often outweigh it.", "The isomer shift is against Ir metal, from the density at the nucleus by a straight line that is fitted to the measured shifts of 7 sites. So few sites make the known error itself unsure, and five of them are complex ions, which we calculated in salts of our own choice."]}, "run_times": {"this_property": ["r²SCAN single point with electric field gradients (6 atoms, 3,610 k-points): 38 s on 4 vCPUs (Intel Xeon).", "r²SCAN single point with electric field gradients on a coarser k-mesh as a check (6 atoms, 1,734 k-points): 40 s on 4 vCPUs (Intel Xeon).", "r²SCAN single point (6 atoms, 864 k-points): 14 s on 4 vCPUs (AMD EPYC).", "Together these used 6.1 vCPU-minutes."]}}